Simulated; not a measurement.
{"formula": "Ga2O3", "space_group": "C2/m", "property": "relaxed structure and ground state", "method": {"name": "rev-vdW-DF2", "program": "VASP 6.6.1", "in_general": "The crystal is relaxed with density functional theory in VASP, a plane-wave PAW code, using rev-vdW-DF2, a nonlocal van der Waals functional, with spin. DFT starts from a learned potential's guess (PET-MAD or PET-OMat) where that lies near the starting structure, and from the starting structure too where the guess goes far. A few collinear magnetic orders are tried wherever a moment survives, and the relaxation keeps the starting symmetry unless such an order lowers it. All this is at 0 K, for perfectly ordered crystals, without zero-point energy, spin–orbit coupling or a Hubbard U. VASP gives the energies, forces and stresses, and our own optimiser moves the atoms and the cell, with the stress corrected for the finite cutoff."}, "values": {"volume_Å3_per_atom": 10.79, "density_g_per_cm3": 5.77, "formation_energy_eV_per_atom": -1.964, "band_gap_eV": 2.11, "least_direct_gap_eV": 2.13, "magnetic_order": "none"}, "structure": {"cell": {"a": 12.36, "b": 3.071, "c": 5.854, "beta": 103.77}, "sites": [["Ga", "4i", 0.0906, 0, 0.295], ["Ga", "4i", 0.3413, 0, 0.1862], ["O", "4i", 0.1654, 0, 0.6093], ["O", "4i", 0.1732, 0, 0.0627], ["O", "4i", 0.4961, 0, 0.7557]], "relaxed_in": "rev-vdW-DF2", "starting_structure": "a measured one from the Crystallography Open Database", "before_relaxation": {"space_group": "C2/m", "cell": {"a": 12.214, "b": 3.037, "c": 5.798, "beta": 103.83}, "sites": [["Ga", "4i", 0.0905, 0, 0.2946], ["Ga", "4i", 0.3413, 0, 0.186], ["O", "4i", 0.1645, 0, 0.6098], ["O", "4i", 0.1733, 0, 0.0632], ["O", "4i", 0.4959, 0, 0.7566]]}}, "measured": ["Measured at 273 K: a = 12.214 Å, b = 3.037 Å, c = 5.798 Å and β = 103.83° (Åhman et al., Acta Crystallographica C, 1996; COD 2004987). The relaxed volume is 3.3% larger. In the measured cell, the relaxed fractional coordinates put every atom within 0.02 Å of its measured place."], "notes_on_the_results": {"notes": ["Relaxed Ga₂O₃: space group C2/m, 10 atoms in the primitive cell, 10.79 Å³ per atom, 5.77 g/cm³", "Neighbours: Ga1 has 4 O (1 at 1.85, 2 at 1.86 and 1 at 1.89 Å) [GaO₄ tetrahedron, angles 106 to 119°]. Ga2 has 6 O (3 at 1.96, 1 at 2.03 and 2 at 2.09 Å) [GaO₆ octahedron, angles 81 to 103°]. O1 has 3 Ga (1 at 1.85 and 2 at 1.96 Å). O2 has 4 Ga (1 at 1.89, 1 at 2.03 and 2 at 2.09 Å). O3 has 3 Ga (2 at 1.86 and 1 at 1.96 Å). The shortest Ga–Ga distance is 3.07 Å.", "Formation energy: −1.964 eV per atom, from α-Ga (space group Cmce) and O₂ molecules.", "Magnetism: no moments survive from a start with parallel spins.", "Band gap (rev-vdW-DF2): 2.11 eV, indirect, from a point near k = (1, 0.1, −0.5) to Γ. The least direct gap is 2.13 eV, at Γ. Here k is in the reciprocal axes of the conventional cell."]}, "run_times": {"this_calculation": ["VASP, rev-vdW-DF2 single point, 2 runs (10 atoms): 40 s (60 k-points, spin-polarised, light settings) and 61 s (200 k-points) on 16 vCPUs (Intel Xeon).", "The learned potential PET-OMat, finite-difference Hessian to precondition DFT's relaxation (10 atoms): 15 s on 4 vCPUs (AMD EPYC).", "VASP, rev-vdW-DF2 relaxation (10 atoms, 60 k-points, 3 steps): 89 s on 16 vCPUs (Intel Xeon).", "VASP, rev-vdW-DF2 single point with band energies (10 atoms, 96 k-points, bands at 227 k-points): 79 s on 16 vCPUs (AMD EPYC).", "Together these used 73 vCPU-minutes."]}}